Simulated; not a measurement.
{"formula": "Ca2InGa", "space_group": "Fm-3m", "property": "orbital make-up of the electronic states", "method": {"name": "r²SCAN, with Löwdin's projections of the states", "program": "our DFT code", "known_error": "In our tests on 61 crystals, our DFT code and VASP agreed within 0.05 eV on a centre and 1 point on a share nine times in ten, but another choice of orbitals often changes a share by 10 to 60% of itself, and typically moves a centre by 0.1 eV, or by 0.3 for an early metal's d and 0.7 for a metal's p."}, "notes": ["Our DFT code projects the states on free atoms' orbitals, made orthogonal by Löwdin's method, and our own script averages over energy, so counts and shares are approximate.", "A shell's centre is the mean energy of the middle 80% of its filled states, over all its element's atoms, and its marks are the means around their 10% and 90% points. Its count includes its share of the bonds, so a formally empty shell has one too.", "Energies are from the Fermi level, and states are counted down to −17 eV. A shell may have gaps between its marks, so its centre is a mean and needn't be a level. Weight in a distant band can pull a mark far out, and the centre too.", "Densities of states are of both spins, and are converged to about 5%, except beside narrow peaks and in dips. Those at the Fermi level are averaged over about 0.1 eV, so beside a steep edge they take in its tail.", "The rest of the states lies in shells that aren't named, such as most elements' outer s, or in no orbital, as between the atoms. Most metals' empty p shells aren't projected on, so their neighbours' counts and shares take in part of that weight.", "The empty d shell of Ca is projected on for the shares, and not for the counts.", "The d shell of Ca is wide enough to take in part of the neighbours' states, so its weight at the Fermi level can be too high.", "These states are calculated without spin–orbit coupling, which would split In 5p."], "structure": {"cell": {"a": 7.502}, "sites": [["Ca", "8c", 0.25, 0.25, 0.25], ["In", "4a", 0, 0, 0], ["Ga", "4b", 0.5, 0.5, 0.5]], "relaxed_in": "r²SCAN", "starting_structure": "a calculated one from the Alexandria database"}, "values": {"filled_shells": {"In 5s": {"electrons_per_atom": 1.6, "centre_eV": -5.34, "lower_mark_eV": -6.8, "upper_mark_eV": -2.7}, "In 5p": {"electrons_per_atom": 2.7, "centre_eV": -1.5, "lower_mark_eV": -4.4, "upper_mark_eV": -0.4}, "Ga 4s": {"electrons_per_atom": 1.6, "centre_eV": -5.78, "lower_mark_eV": -7.0, "upper_mark_eV": -2.8}, "Ga 4p": {"electrons_per_atom": 2.7, "centre_eV": -1.52, "lower_mark_eV": -4.2, "upper_mark_eV": -0.4}}, "states_at_the_fermi_level_per_eV_per_atom": 0.43, "mean_states_per_eV_per_atom_in_ranges_from_the_fermi_level": {"−1.5 to 0 eV": 0.61, "−0.3 to 0 eV": 0.42, "0 to 0.3 eV": 0.39, "0 to 1.5 eV": 0.46}, "shares_at_the_fermi_level_percent": {"Ca 3d": 35, "In 5p": 30, "Ga 4p": 24, "Ga 4s": 4, "In 5s": 2, "the rest": 4}, "states_at_the_fermi_level_per_eV_per_atom_of_its_element": {"Ca 3d": 0.31, "In 5s": 0.034, "In 5p": 0.52, "Ga 4s": 0.07, "Ga 4p": 0.42}}, "ground_state": {"method": "r²SCAN", "program": "our DFT code", "energy_above_hull_meV_per_atom": 50, "magnetic_order": "none"}, "notes_on_the_results": {"notes": ["Within 1.5 eV of the Fermi level the density of states, per eV and atom and averaged over about 0.1 eV, is highest (1.05) at −1.45 eV. It stays above half of that from −1.78 to −0.68 eV, which reaches beyond those 1.5 eV. Within 1.5 eV of the Fermi level it is lowest (0.39) at +0.25 eV."]}, "run_times": {"this_property": ["Our DFT code, r²SCAN single point with density of states, 2 runs (4 atoms, 8×8×8 k-mesh, 15×15×15 k-mesh for the density of states): 14 to 15 s each on 4 vCPUs (Intel Xeon).", "Of these, the runs added for the analysis of the shells (methods run: r²SCAN) used 56 vCPU-seconds.", "Of these, the runs added for the analysis of the Fermi level (methods run: r²SCAN) used 60 vCPU-seconds.", "A calculation may also rest on runs that weren't added for it."]}}